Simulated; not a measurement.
{"material": "amorphous SiO₂/largely crystalline HfO₂ with an oxide layer of 75% Ra and 25% Dy", "family": "dipole layers between amorphous silica and largely crystalline hafnia", "design": {"dopant": "Ra", "codopant": "Dy", "share": 25}, "added_cations_1e14_per_cm2": {"Dy": 1.81, "Ra": 5.44}, "method": "Learned potentials made this structure. NEP89 quenched the two films, and PET-MAD relaxed them, and then, with every mass set to 25 u, melted the middle of the stack at 5000 K, held it at 3200 K for 4.5 ps, cooled it to 1400 K in 9 ps and then to 100 K, and relaxed it. r²SCAN in our DFT code at 500 eV (PAW, Γ point, dipole correction) then relaxed it for up to 12 steps, towards 0.12 eV/Å. Atoms tagged 0 stayed where the potentials put them, and those tagged 2 moved as one body. The undoped stacks' and crystalline oxides' values were calculated beforehand in our DFT code, with the same PAW files. A threshold shift is the vacuum step of a blank, which is the same stack with a layer of HfO₂, less this stack's. The learned potential is poor for open 4f shells, so it melted Y in place of Dy, and only the DFT relaxation tells the two apart. There Dy is trivalent, with its 4f electrons held in the core, so their levels are left out of the gap.", "check_against_measurements": "This method missed its check: for six elements, differences between mean shifts were 0.32 V off, where 0.25 was allowed and predicting no change gives 0.44. That supports a large change's direction, and not its size. The other quantities are unchecked. Measured with Dy alone, in other stacks: about −0.25 V from a 1 nm cap, of which an unknown share reached the interface (Van Elshocht et al., Journal of Vacuum Science and Technology B 27, 209, 2009). No measured shift was compared for Ra.", "limits": "There is no silicon channel, gate metal or fixed charge, and the layer was put at the interface by hand. The potentials have no explicit long-range electrostatics. PET-MAD's energies favour large dipoles more than r²SCAN's do, so it probably exaggerates differences between layers. The slab's free faces can set its gap. The melt's height is fixed by an assumed volume for each oxide, which the added thickness mostly repeats.", "note": "This is one small glass. Its step scatters from glass to glass by 0.6 to 1.2 V, depending on the layer, so only the mean of many is a prediction. A state's shares are as our DFT code divides it among the atoms, and another division would give other shares.", "caution": "Some of these results are doubtful; see the notes after them.", "zero_of_the_shifts": "The blank only adds HfO₂ to HfO₂, which should shift nothing, yet its vacuum step lies 0.26 ± 0.05 V from that of the stack with no layer, for an unknown cause. So the zero of these shifts is unsure by about that much, and those from the blank were mostly more negative than the measured ones.", "threshold_shift_of_all_cells_V": {"mean": -1.025, "standard_error": 0.08, "cells": 124, "mean_from_the_stack_with_no_layer": -0.768}, "r2SCAN": {"vacuum_step_hafnia_less_silica_eV": -0.149, "slab_gap_eV": 3.845, "highest_filled_state_shares": {"O": 0.93, "Si": 0.0, "Hf": 0.05, "Ra": 0.01, "Dy": 0.0}, "lowest_empty_state_shares": {"O": 0.62, "Si": 0.12, "Hf": 0.07, "Ra": 0.05, "Dy": 0.15}, "threshold_shift_V": -0.767, "largest_force_left_eV_per_angstrom": 0.104, "dopants": {"Dy": {"effective_coordination_number": 4.54, "oxygen_bond_angstrom": 2.226, "share_of_its_oxygens_on_Si": 1.0, "share_of_its_oxygens_on_Hf": 0.22}, "Ra": {"effective_coordination_number": 5.63, "oxygen_bond_angstrom": 2.794, "share_of_its_oxygens_on_Si": 0.23, "share_of_its_oxygens_on_Hf": 0.81}}, "Si_O_Si_bridges": 42, "oxygens_on_one_Si": 12, "O_O_bonds": 0}, "structure_from_the_learned_potentials": {"cell_angstrom": [10.5, 10.5, 30.0], "elements": "O O O O O O O O O O Si O O Si O Si O Si Si Si O O Si O Si Si O O O O O O O O O Si Si Si Si O O O O Si Si Si Si O O O O O O Si O Si Si Si O Si Si O O O Si O O O O O O O O O Hf O O Hf O O O O Hf Hf O Hf Hf O O O O O O O Hf Hf Hf O O O Hf O O O O Hf O O O O O Hf Hf O O O O Hf O O O Hf Hf O O Hf Hf O O O Hf O Hf O O Hf Hf O Hf O Hf O O O O Ra Dy O Ra O O Ra O Dy O O O Ra Ra O Ra", "tags": "11111101011001100110110011000111111010000000110010101101010001010100000021221212222211112112111112211221111222121222221121212211222221111121221111111111111111111", "positions_angstrom": [[1.179, 5.071, 10.105], [5.645, 4.804, 12.489], [9.622, 10.246, 10.831], [1.533, 0.515, 9.818], [9.734, 6.219, 11.138], [2.7, 5.314, 12.295], [4.453, 9.65, 6.768], [0.565, 3.2, 13.957], [8.537, 1.467, 6.319], [6.279, 1.942, 16.915], [2.605, 4.772, 10.829], [7.376, 3.233, 5.006], [0.946, 4.693, 7.008], [3.5, 0.083, 13.525], [5.856, 10.493, 10.524], [6.876, 3.673, 8.929], [5.668, 2.308, 6.531], [6.021, 0.333, 12.103], [1.779, 2.106, 10.254], [7.638, 4.477, 6.047], [7.026, 4.712, 10.185], [7.045, 2.097, 9.45], [7.037, 1.801, 5.791], [3.736, 7.984, 8.826], [0.894, 1.837, 13.176], [0.066, 10.289, 9.51], [4.227, 7.091, 6.42], [0.634, 2.072, 6.599], [2.06, 8.692, 6.901], [7.485, 6.61, 12.147], [4.616, 0.963, 12.627], [3.589, 5.452, 9.706], [7.318, 1.29, 12.259], [9.422, 3.717, 10.128], [9.524, 7.644, 13.353], [10.15, 5.696, 7.031], [9.255, 1.148, 14.967], [1.544, 3.213, 7.337], [5.978, 0.838, 9.178], [6.539, 0.26, 5.414], [0.088, 8.867, 8.733], [5.784, 6.479, 8.396], [7.687, 3.846, 7.545], [4.573, 2.698, 7.657], [6.388, 5.656, 11.393], [4.557, 6.7, 9.438], [0.469, 8.68, 7.151], [9.09, 5.178, 5.906], [5.374, 6.87, 10.842], [5.279, 3.87, 8.571], [8.685, 2.668, 14.77], [10.352, 9.984, 6.376], [2.924, 3.07, 10.89], [9.713, 3.953, 14.538], [9.738, 0.863, 8.506], [9.031, 6.33, 12.576], [5.798, 6.813, 6.789], [10.087, 5.173, 9.962], [4.536, 1.378, 8.613], [9.944, 0.983, 6.905], [3.575, 8.362, 7.238], [10.02, 4.698, 15.888], [6.461, 5.6, 5.96], [6.409, 9.51, 12.959], [6.073, 9.755, 6.631], [2.972, 9.273, 12.886], [9.519, 5.755, 8.525], [6.605, 8.215, 6.479], [3.15, 3.108, 6.996], [6.627, 10.364, 8.046], [1.504, 2.949, 8.925], [10.481, 7.232, 6.634], [4.684, 1.378, 23.177], [4.361, 10.378, 14.926], [1.182, 8.099, 24.566], [1.18, 9.353, 22.983], [6.036, 8.22, 20.46], [6.431, 5.514, 23.466], [8.099, 0.008, 14.807], [1.184, 6.627, 23.179], [6.43, 4.139, 24.936], [8.178, 9.355, 22.983], [9.932, 5.516, 23.466], [4.684, 2.847, 24.568], [3.095, 4.017, 15.758], [1.252, 9.779, 20.717], [6.337, 0.641, 18.436], [8.126, 0.033, 19.206], [8.182, 6.63, 23.176], [8.454, 6.664, 17.748], [2.942, 0.288, 21.378], [1.185, 4.101, 22.986], [6.473, 5.568, 21.232], [6.372, 0.154, 21.372], [6.266, 9.66, 15.253], [1.689, 6.401, 19.89], [3.351, 5.332, 17.154], [2.934, 1.7, 24.994], [2.932, 4.14, 24.945], [6.763, 7.805, 15.098], [6.329, 3.692, 18.003], [9.927, 1.701, 24.994], [2.934, 6.951, 24.994], [6.385, 2.39, 19.533], [9.863, 10.373, 21.346], [7.929, 6.078, 19.766], [6.508, 9.498, 17.168], [6.431, 9.391, 24.942], [8.182, 1.382, 23.168], [4.682, 6.629, 23.175], [3.299, 8.12, 20.807], [9.93, 0.265, 23.467], [4.6, 9.641, 20.843], [6.431, 6.948, 24.993], [9.932, 6.95, 24.992], [4.688, 9.354, 22.981], [4.679, 4.102, 22.985], [2.932, 0.265, 23.466], [3.023, 5.489, 21.28], [1.081, 0.419, 19.197], [1.181, 1.377, 23.183], [4.783, 6.578, 20.497], [4.684, 8.099, 24.566], [4.33, 3.866, 18.201], [2.932, 9.392, 24.935], [8.182, 2.849, 24.562], [6.586, 6.626, 16.738], [0.407, 3.2, 18.374], [8.182, 4.107, 22.98], [6.436, 1.698, 24.991], [8.181, 8.099, 24.567], [9.93, 4.142, 24.938], [6.434, 0.262, 23.466], [8.232, 4.243, 18.772], [0.892, 8.16, 19.663], [10.102, 4.861, 17.882], [7.988, 9.44, 20.898], [1.403, 5.855, 17.86], [1.182, 2.85, 24.57], [3.529, 6.378, 18.967], [2.933, 5.512, 23.471], [9.927, 9.392, 24.939], [8.731, 7.789, 20.264], [10.233, 5.527, 19.967], [6.676, 4.756, 16.245], [9.785, 9.093, 17.632], [8.682, 9.452, 12.771], [4.564, 6.631, 16.304], [3.899, 2.831, 20.711], [6.111, 5.978, 18.732], [10.081, 0.841, 13.482], [2.113, 1.783, 17.074], [0.697, 2.075, 11.561], [8.879, 1.912, 10.895], [4.556, 0.176, 19.125], [10.251, 0.85, 16.144], [2.29, 1.242, 13.714], [4.034, 7.003, 13.468], [5.25, 3.227, 14.373], [9.102, 4.912, 13.391], [9.43, 2.482, 20.407]]}, "structure_after_r2SCAN": {"cell_angstrom": [10.5, 10.5, 30.0], "elements": "O O O O O O O O O O Si O O Si O Si O Si Si Si O O Si O Si Si O O O O O O O O O Si Si Si Si O O O O Si Si Si Si O O O O O O Si O Si Si Si O Si Si O O O Si O O O O O O O O O Hf O O Hf O O O O Hf Hf O Hf Hf O O O O O O O Hf Hf Hf O O O Hf O O O O Hf O O O O O Hf Hf O O O O Hf O O O Hf Hf O O Hf Hf O O O Hf O Hf O O Hf Hf O Hf O Hf O O O O Ra Dy O Ra O O Ra O Dy O O O Ra Ra O Ra", "tags": "11111101011001100110110011000111111010000000110010101101010001010100000021221212222211112112111112211221111222121222221121212211222221111121221111111111111111111", "positions_angstrom": [[1.156, 5.089, 10.074], [5.568, 4.75, 12.494], [9.576, 10.275, 10.836], [1.482, 0.547, 9.864], [9.685, 6.224, 11.128], [2.646, 5.387, 12.254], [4.453, 9.65, 6.768], [0.535, 3.265, 14.043], [8.537, 1.467, 6.319], [6.132, 2.125, 17.0], [2.583, 4.801, 10.815], [7.376, 3.233, 5.006], [0.946, 4.693, 7.008], [3.489, 0.186, 13.559], [5.855, 10.51, 10.529], [6.876, 3.673, 8.929], [5.668, 2.308, 6.531], [5.996, 0.39, 12.11], [1.743, 2.144, 10.288], [7.638, 4.477, 6.047], [6.993, 4.688, 10.201], [7.055, 2.09, 9.421], [7.037, 1.801, 5.791], [3.736, 7.984, 8.826], [0.88, 1.926, 13.235], [0.037, 10.295, 9.528], [4.227, 7.091, 6.42], [0.634, 2.072, 6.599], [2.06, 8.692, 6.901], [7.424, 6.555, 12.16], [4.584, 1.016, 12.596], [3.554, 5.453, 9.654], [7.277, 1.364, 12.254], [9.405, 3.719, 10.088], [9.449, 7.655, 13.332], [10.15, 5.696, 7.031], [9.256, 1.188, 15.011], [1.544, 3.213, 7.337], [5.978, 0.838, 9.178], [6.539, 0.26, 5.414], [0.088, 8.867, 8.733], [5.784, 6.479, 8.396], [7.687, 3.846, 7.545], [4.573, 2.698, 7.657], [6.318, 5.612, 11.423], [4.547, 6.689, 9.441], [0.469, 8.68, 7.151], [9.09, 5.178, 5.906], [5.335, 6.841, 10.847], [5.279, 3.87, 8.571], [8.656, 2.697, 14.812], [10.352, 9.984, 6.376], [2.904, 3.105, 10.879], [9.658, 4.005, 14.588], [9.738, 0.863, 8.506], [8.974, 6.326, 12.569], [5.798, 6.813, 6.789], [10.066, 5.177, 9.97], [4.536, 1.378, 8.613], [9.944, 0.983, 6.905], [3.575, 8.362, 7.238], [9.846, 4.83, 15.917], [6.461, 5.6, 5.96], [6.411, 9.584, 12.976], [6.073, 9.755, 6.631], [2.931, 9.344, 13.008], [9.519, 5.755, 8.525], [6.605, 8.215, 6.479], [3.15, 3.108, 6.996], [6.627, 10.364, 8.046], [1.504, 2.949, 8.925], [10.481, 7.232, 6.634], [4.506, 1.586, 23.324], [4.365, 10.585, 14.958], [1.004, 8.307, 24.713], [1.002, 9.561, 23.13], [5.846, 8.447, 20.571], [6.253, 5.723, 23.613], [8.113, 0.028, 14.842], [1.006, 6.836, 23.325], [6.252, 4.348, 25.083], [8.0, 9.563, 23.13], [9.754, 5.724, 23.613], [4.506, 3.056, 24.715], [2.94, 4.192, 15.868], [1.072, 9.98, 20.866], [6.194, 0.805, 18.51], [7.948, 0.2, 19.335], [8.003, 6.839, 23.323], [8.235, 6.872, 17.843], [2.765, 0.509, 21.518], [1.007, 4.31, 23.133], [6.299, 5.797, 21.365], [6.19, 0.361, 21.525], [6.226, 9.77, 15.288], [1.499, 6.578, 20.014], [3.14, 5.484, 17.286], [2.756, 1.908, 25.141], [2.753, 4.349, 25.091], [6.515, 7.888, 15.141], [6.163, 3.859, 18.084], [9.749, 1.91, 25.14], [2.756, 7.16, 25.141], [6.294, 2.546, 19.598], [9.679, 10.568, 21.503], [7.793, 6.248, 19.846], [6.417, 9.677, 17.202], [6.253, 9.6, 25.088], [8.004, 1.591, 23.314], [4.504, 6.838, 23.322], [3.145, 8.34, 20.917], [9.751, 0.473, 23.614], [4.427, 9.862, 20.967], [6.252, 7.157, 25.14], [9.754, 7.159, 25.139], [4.51, 9.562, 23.128], [4.501, 4.311, 23.132], [2.753, 0.474, 23.613], [2.842, 5.711, 21.422], [0.841, 0.58, 19.342], [1.003, 1.586, 23.33], [4.606, 6.781, 20.608], [4.505, 8.307, 24.713], [4.162, 4.039, 18.335], [2.754, 9.6, 25.082], [8.004, 3.057, 24.709], [6.362, 6.806, 16.866], [0.281, 3.381, 18.375], [8.004, 4.315, 23.127], [6.258, 1.906, 25.138], [8.003, 8.308, 24.714], [9.752, 4.351, 25.084], [6.256, 0.471, 23.612], [8.078, 4.42, 18.799], [0.707, 8.336, 19.856], [9.944, 5.006, 17.926], [7.807, 9.635, 21.032], [1.197, 6.078, 17.956], [1.004, 3.059, 24.717], [3.334, 6.548, 19.098], [2.755, 5.721, 23.618], [9.749, 9.601, 25.085], [8.526, 7.979, 20.388], [10.031, 5.697, 20.041], [6.461, 4.949, 16.34], [9.65, 9.21, 17.817], [8.67, 9.51, 12.821], [4.338, 6.814, 16.469], [3.916, 3.011, 20.891], [5.933, 6.156, 18.864], [10.082, 0.899, 13.517], [2.054, 1.84, 17.267], [0.676, 2.148, 11.606], [8.865, 1.946, 10.958], [4.407, 0.377, 19.22], [10.243, 0.912, 16.193], [2.296, 1.359, 13.736], [3.972, 7.03, 13.601], [5.058, 3.289, 14.512], [9.103, 4.906, 13.365], [9.238, 2.585, 20.448]]}, "notes_on_the_results": {"known_limit": "Where our DFT code holds a lanthanide's 4f shell in the core, it uses pslibrary's PAW files with an added f projector. That projector was set by agreement with VASP, so a repeat in VASP isn't wholly independent. "}, "run_times": ["melt and quench of 2 cells with the learned potential PET-MAD, 64 runs (161 atoms): 2,037 to 5,938 s each on 4 vCPUs (AMD EPYC, Intel Xeon).", "r²SCAN relaxation in our DFT code, 127 runs (161 atoms): 320 to 2,757 s each on 16 vCPUs (AMD EPYC, Intel Xeon).", "HSE06 single point in our DFT code, 4 runs (161 atoms): 553 to 1,303 s each on 16 vCPUs (AMD EPYC, Intel Xeon)."]}